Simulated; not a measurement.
{"formula": "ErFe6Ga6", "space_group": "Immm", "property": "electric field gradients and quadrupole couplings", "method": {"name": "r²SCAN", "program": "our DFT code", "known_error": "In our tests on 74 crystals, none a known magnet or with a U, 83 quadrupole couplings lay typically 10% from the measured ones, but small ones can be far off, and in four salts with nearly degenerate d orbitals Fe's Mössbauer splittings were mostly 1.6 to 3 times too large."}, "notes": ["The gradients are for atoms at rest. Vzz is the tensor's principal value of largest size. A coupling is the size of eQVzz/h, for the isotope's tabulated quadrupole moment Q (Stone, IAEA, INDC(NDS)-0833, 2021). A site's number counts its element's sites in the structure's order.", "The gradients are those of the magnetic state, whose order, uneven filling of the orbitals or slight distortion can give a site a gradient or an asymmetry that the structure's symmetry forbids. Where it makes a site's atoms differ, the largest is given. An NQR line leaves out the hyperfine field of that order, which would split it.", "In our tests on five metals of lanthanides with 4f in the core, each relaxed in both codes, our DFT code's and VASP's gradients at atoms other than the lanthanide and Pt differed by up to a quarter, and small ones and their asymmetries by more.", "Any hyperfine field from the 4f moments of Er is left out.", "The remaining notes are on the crystal's structure and ground state.", "Er is calculated as trivalent, with its 4f electrons held in the core, so their moment and levels are left out. Its PAW file is pslibrary's, regenerated with an added f projector that was set by agreement with VASP.", "r²SCAN can give a metal moments that are too large, or that the real one lacks, and can choose the wrong order."], "caution": "Some of these results are doubtful; see the notes after them.", "values": {"sites": {"Er": {"Vzz_1e21_V_per_m2": null}, "Fe1": {"Vzz_1e21_V_per_m2": -5.98, "asymmetry": 0.82}, "Fe2": {"Vzz_1e21_V_per_m2": -5.54, "asymmetry": 0.77}, "Ga1": {"Vzz_1e21_V_per_m2": 6.0, "asymmetry": 0.26, "Vzz_axis": "along b (along its bonds to Er and Ga)", "isotope": "69Ga", "quadrupole_coupling_size_MHz": 24.8, "highest_NQR_line_MHz": 12.5}, "Ga2": {"Vzz_1e21_V_per_m2": -10.9, "asymmetry": 0.77, "Vzz_axis": "along b", "isotope": "69Ga", "quadrupole_coupling_size_MHz": 45.1, "highest_NQR_line_MHz": 24.7}, "Ga3": {"Vzz_1e21_V_per_m2": -11.1, "asymmetry": 0.67, "Vzz_axis": "along b", "isotope": "69Ga", "quadrupole_coupling_size_MHz": 45.7, "highest_NQR_line_MHz": 24.5}}}, "structure": {"cell": {"a": 5.001, "b": 8.524, "c": 8.6}, "sites": [["Er", "2a", 0, 0, 0], ["Fe", "4h", 0, 0.258, 0.5], ["Fe", "8k", 0.25, 0.25, 0.25], ["Ga", "4g", 0, 0.333, 0], ["Ga", "4i", 0, 0, 0.345], ["Ga", "4j", 0.5, 0, 0.1862]], "relaxed_in": "r²SCAN", "starting_structure": "a calculated one from the Materials Project"}, "ground_state": {"method": "r²SCAN", "program": "our DFT code", "energy_above_hull_meV_per_atom": 0, "magnetic_order_without_4f_moments": "ferromagnetic"}, "notes_on_the_results": {"notes": ["In 10²¹ V/m², Vzz comes out as −7.33 (asymmetry 0.19) at Er. That isn't given as a value, since the 4f electrons are frozen as a round shell, which leaves out their own gradient.", "By Löwdin's projections, Ga1's p orbital along the axis of Vzz holds 0.73 electrons, and the two across it 0.84 each on average; Ga2's p orbital along the axis of Vzz holds 1.00 electrons, and the two across it 0.70 each on average; Ga3's p orbital along the axis of Vzz holds 1.01 electrons, and the two across it 0.75 each on average. These counts move charge from anions to cations, so they compare only between sites with like neighbours, and to about 0.03 electron. In our tests such counts followed large changes of a gradient, but not always those of about 10%.", "At Fe1 and Fe2, a coarser mesh of k-points may change the gradient by up to a quarter, or by 0.04 × 10²¹ V/m² where it is small.", "Where the asymmetry is near 1, Vzz's sign and axis say little."]}, "run_times": {"this_property": ["Our DFT code, r²SCAN single point with electric field gradients, 2 runs (13 atoms, spin-polarised): 40 s (500 k-points) and 97 s (1,215 k-points) on 16 vCPUs (AMD EPYC).", "Our DFT code, r²SCAN single point (13 atoms, 576 k-points, spin-polarised): 48 s on 16 vCPUs (AMD EPYC).", "Together these used 49 vCPU-minutes."]}}